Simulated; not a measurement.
{"material": "amorphous Hf₆₀Si₂₁Al₁₉ oxide", "family": "amorphous high-κ oxides", "design": {"base": "Hf", "second": "Al", "second_percent": 19, "third": "Si", "third_percent": 21, "fourth": null, "fourth_percent": 0, "nitrogen": 0}, "nominal_atomic_percent": {"Al": 6.54, "Hf": 20.65, "O": 65.58, "Si": 7.23}, "method": "One cell of this glass, which learned potentials quenched from the melt and DFT then relaxed. One cell's values scatter about the glass's. Springs kept the hot anions from pairing. So fast a quench leaves more disorder than a real glass has, and the composition may really crystallise or unmix. VASP then calculated the cells in r²SCAN+rVV10 at one k-point, without spin. A cell counts as relaxed if no force is over 0.15 eV/Å. A learned potential proposes how the ions follow a strain or a field, and directions in which it slides are pinned. That can leave one cell's modulus a fifth too high. The moduli are Voigt's averages, an upper bound. Neighbours are counted within 1.32 times the cation's usual distance to its three nearest anions, and their means are over the cations. The mean bond length averages each kind of bond's median. The formation energy is from the elements' crystals and molecules, whose runs had their own cutoff and k-meshes, with no correction. The electrons' responses are plain r²SCAN's. The spectrum is of independent electrons on a finer mesh, with the empty bands raised by HSE06's shift. Tauc's line is fitted where α is 30,000 to 200,000 per cm, and no gap is given where it ends well below the cells' lowest transitions. The index is at 633 nm, from ε∞ in a finite field, with that spectrum's dispersion.", "check_against_measurements": {"summary": "Against measurements on dense films and bulk glasses of oxides and oxynitrides, this method's mean error, and its root-mean-square error in a change, were: density 1% low and 5% (45 cases); Young's modulus 18% low and 21% (29 cases); index 1% high and 3% (34 cases); dielectric constant κ 3% low and 37% (76 cases); Tauc gap 13% low and 23% (31 cases, and 1 with no value). Over amorphous materials of all sorts, they were 1% high and 2% for 50 bond lengths, and 1% high and 13% for 53 coordination numbers. No formation energy or thermal conductivity was compared.", "properties": {"density": {"bar": "met", "least_change_taken_as_resolved": "12%"}, "Young's modulus": {"bar": "missed, with an error in a change of 21% (23% among films), against a bar of 11% and 64% for predicting no change", "least_change_taken_as_resolved": "26%"}, "refractive index": {"bar": "missed, with an error in a change of 4.1% among films, against a bar of 3.5% and 19% for predicting no change", "least_change_taken_as_resolved": "7%"}, "dielectric constant κ": {"bar": "missed, with an error in a change of 37% (45% among films), against a bar of 15% and 90% for predicting no change", "least_change_taken_as_resolved": "57%"}, "Tauc gap": {"bar": "missed, with an error in a change of 23%, against a bar of 9% and 39% for predicting no change", "least_change_taken_as_resolved": "26%"}, "mean bond length": {"bar": "missed, with an error in a change of 2.7% among films, against a bar of 2% and 22% for predicting no change", "least_change_taken_as_resolved": "4%"}, "mean coordination number": {"bar": "missed, with an error in a change of 13% (15% among films), against a bar of 10% and 69% for predicting no change", "least_change_taken_as_resolved": "17%"}}}, "atoms_in_the_cell": {"Al": 6, "Hf": 21, "O": 65, "Si": 7}, "density_g_per_cm3": 6.678, "mean_coordination": 5.441, "mean_bond_length_angstrom": 1.983, "formation_energy_ev_per_atom": -3.439, "static_dielectric_constant": 13.845, "refractive_index": 1.869, "tauc_gap_ev": 5.749, "electronic_dielectric_constant": 3.413, "hse06_gap_between_levels_at_gamma_ev": 5.658, "failures": ["It gave no elastic constants. They came out unstable, which this method's noise can cause."], "structure_from_the_learned_potential": {"cubic_cell_side_angstrom": 10.953, "positions_angstrom": {"Al": [[9.67, 5.361, 0.851], [0.184, 7.707, 1.142], [7.282, 1.373, 4.95], [2.498, 4.972, 6.599], [0.479, 0.635, 4.042], [5.937, 5.767, 3.311]], "Hf": [[2.414, 9.746, 2.734], [0.109, 6.918, 7.467], [7.631, 0.584, 0.182], [10.653, 10.664, 0.658], [7.023, 8.671, 6.756], [5.178, 3.948, 9.116], [5.102, 9.67, 0.742], [1.316, 1.819, 8.82], [5.25, 0.416, 8.802], [2.432, 6.632, 3.285], [3.894, 1.846, 0.663], [2.144, 10.489, 6.591], [2.299, 9.062, 9.601], [8.771, 0.907, 8.052], [1.897, 5.843, 10.029], [6.64, 3.463, 1.699], [9.046, 6.863, 3.969], [7.988, 7.989, 0.735], [4.347, 6.497, 0.852], [9.411, 3.057, 2.815], [3.929, 2.204, 6.501]], "O": [[1.229, 5.149, 3.597], [8.965, 10.934, 1.956], [10.431, 1.926, 8.234], [5.361, 2.282, 7.925], [3.538, 0.065, 1.597], [7.225, 6.447, 4.214], [3.061, 6.349, 5.608], [1.99, 1.702, 6.905], [7.204, 1.208, 9.243], [9.456, 5.995, 8.145], [2.938, 8.647, 7.065], [10.391, 10.742, 5.154], [9.68, 4.65, 4.161], [3.364, 1.737, 9.654], [8.143, 2.334, 0.994], [7.267, 9.538, 10.753], [5.518, 0.617, 10.911], [5.939, 7.77, 0.77], [0.182, 6.196, 0.135], [6.346, 10.157, 7.695], [1.67, 5.738, 7.971], [1.49, 10.689, 8.561], [8.048, 1.682, 6.442], [10.701, 6.47, 5.373], [7.582, 10.64, 4.452], [8.864, 8.368, 5.441], [2.08, 0.005, 4.581], [3.904, 5.071, 10.188], [1.094, 8.065, 2.653], [7.734, 2.32, 3.522], [4.942, 2.366, 2.435], [1.342, 9.363, 0.379], [0.296, 8.831, 6.617], [0.995, 4.255, 6.009], [0.847, 7.731, 9.123], [9.713, 6.777, 2.03], [5.527, 3.136, 10.951], [3.074, 8.51, 4.394], [9.875, 8.778, 0.487], [10.904, 2.212, 3.704], [8.11, 8.589, 2.762], [5.29, 7.992, 5.976], [3.542, 3.238, 4.759], [9.382, 0.251, 10.169], [4.196, 9.81, 9.8], [8.432, 6.272, 10.549], [4.382, 6.426, 3.087], [8.366, 4.647, 1.889], [3.732, 4.06, 7.437], [0.696, 1.472, 10.935], [0.673, 10.806, 2.471], [5.927, 4.12, 3.831], [5.505, 1.765, 5.028], [7.352, 7.45, 8.244], [3.227, 7.382, 10.172], [2.455, 6.022, 1.334], [10.626, 3.753, 1.126], [5.934, 5.338, 1.526], [2.351, 2.955, 1.32], [3.693, 8.495, 1.682], [8.939, 9.962, 7.286], [6.88, 4.948, 8.85], [6.463, 10.561, 2.067], [3.978, 0.195, 7.04], [1.287, 3.742, 9.963]], "Si": [[9.893, 9.527, 6.045], [3.684, 7.886, 5.809], [8.015, 6.12, 8.912], [0.992, 3.028, 0.478], [0.208, 4.951, 4.814], [7.802, 10.205, 2.919], [4.895, 2.887, 3.975]]}}, "structure_relaxed_by_dft": {"cubic_cell_side_angstrom": 10.857, "positions_angstrom": {"Al": [[9.586, 5.311, 0.816], [0.211, 7.675, 1.058], [7.101, 1.359, 4.896], [2.604, 4.775, 6.408], [0.62, 0.768, 4.057], [5.851, 5.844, 3.478]], "Hf": [[2.412, 9.728, 2.753], [0.279, 6.531, 7.253], [7.539, 0.621, 0.168], [10.56, 10.555, 0.662], [7.047, 8.515, 6.488], [5.142, 3.857, 9.042], [4.992, 9.6, 0.693], [1.285, 1.778, 8.718], [5.273, 0.257, 8.649], [2.311, 6.588, 3.305], [3.863, 1.886, 0.643], [2.053, 10.319, 6.414], [2.253, 8.879, 9.343], [8.736, 0.869, 7.962], [1.918, 5.743, 9.932], [6.545, 3.497, 1.784], [8.957, 6.83, 3.862], [7.872, 7.89, 0.621], [4.291, 6.437, 0.926], [9.277, 2.995, 2.776], [3.902, 2.09, 6.51]], "O": [[1.237, 4.966, 3.564], [8.872, 10.849, 1.98], [10.305, 2.007, 8.158], [5.33, 2.147, 7.895], [3.485, 0.099, 1.539], [7.136, 6.546, 4.396], [2.955, 6.315, 5.564], [1.936, 1.679, 6.793], [7.16, 1.167, 9.124], [9.475, 5.731, 7.983], [2.933, 8.533, 7.176], [10.757, 10.651, 5.375], [9.496, 4.6, 4.13], [3.296, 1.862, 9.553], [8.048, 2.357, 1.025], [7.164, 9.487, 10.601], [5.43, 0.626, 10.749], [5.83, 7.71, 0.633], [0.196, 6.12, 0.126], [6.398, 9.982, 7.495], [1.924, 5.556, 7.912], [1.42, 10.571, 8.403], [7.948, 1.606, 6.349], [10.624, 6.479, 5.124], [7.417, 10.516, 4.409], [8.922, 8.419, 5.236], [2.282, 0.248, 4.46], [3.927, 5.006, 10.178], [1.052, 8.054, 2.63], [7.546, 2.329, 3.489], [4.724, 2.554, 2.491], [1.277, 9.221, 0.283], [0.427, 8.545, 6.554], [0.832, 4.45, 6.1], [0.864, 7.463, 8.948], [9.623, 6.74, 1.96], [5.526, 3.117, 0.067], [2.897, 8.597, 4.566], [9.73, 8.709, 0.451], [10.765, 2.282, 3.81], [7.913, 8.484, 2.652], [5.214, 7.89, 5.906], [3.407, 3.453, 4.92], [9.308, 0.277, 10.084], [4.114, 9.707, 9.673], [8.377, 6.169, 10.362], [4.278, 6.444, 3.19], [8.289, 4.65, 1.923], [3.819, 3.977, 7.396], [0.696, 1.424, 10.83], [0.661, 10.779, 2.499], [5.831, 4.195, 3.992], [5.32, 1.799, 4.967], [7.431, 7.291, 7.97], [3.198, 7.326, 10.17], [2.398, 5.967, 1.397], [10.485, 3.683, 1.119], [5.913, 5.399, 1.695], [2.289, 2.938, 1.338], [3.673, 8.44, 1.783], [9.009, 9.823, 7.244], [6.848, 4.827, 8.695], [6.355, 10.539, 2.002], [3.916, 0.103, 6.985], [1.229, 3.703, 9.869]], "Si": [[9.992, 9.378, 6.05], [3.609, 7.817, 5.853], [8.026, 5.959, 8.71], [0.957, 2.983, 0.465], [0.135, 4.881, 4.712], [7.664, 10.105, 2.862], [4.712, 3.043, 4.036]]}}, "run_times": ["melt and quench on the learned potential PET-MAD-S 1.6 (with VASP's single points, to correct its pressure), 6 runs (96 to 102 atoms): 6,783 to 8,876 s each on 4 vCPUs (AMD EPYC).", "r²SCAN+rVV10 relaxation in VASP, 6 runs (96 to 102 atoms): 219 to 592 s each on 16 vCPUs (AMD EPYC, Intel Xeon).", "r²SCAN response to a field in VASP, 4 runs (96 to 102 atoms): 709 to 2,351 s each on 16 vCPUs (AMD EPYC, Intel Xeon).", "r²SCAN+rVV10 force constants in VASP, 4 runs (96 to 102 atoms): 516 to 931 s each on 16 vCPUs (AMD EPYC, Intel Xeon).", "r²SCAN+rVV10 elastic constants in VASP, with no result: 1,104 s on 16 vCPUs (AMD EPYC).", "HSE06 levels in VASP, 4 runs (96 to 102 atoms): 161 to 242 s each on 16 vCPUs (AMD EPYC).", "r²SCAN optical spectrum in VASP, 4 runs (96 to 102 atoms): 413 to 961 s each on 16 vCPUs (AMD EPYC, Intel Xeon).", "r²SCAN+rVV10 elastic constants in VASP, 5 runs (96 to 102 atoms): 787 to 1,695 s each on 16 vCPUs (AMD EPYC, Intel Xeon)."]}